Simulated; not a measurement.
{"formula": "AgHfVO5", "space_group": "C2/c", "property": "orbital make-up of the electronic states", "method": {"name": "r²SCAN, with Löwdin's projections of the states", "program": "our DFT code", "known_error": "In our tests on 61 crystals, our DFT code and VASP agreed within 0.05 eV on a centre and 1 point on a share nine times in ten, but another choice of orbitals often changes a share by 10 to 60% of itself, and typically moves a centre by 0.1 eV, or by 0.3 for an early metal's d and 0.7 for a metal's p."}, "notes": ["Our DFT code projects the states on free atoms' orbitals, made orthogonal by Löwdin's method, and our own script averages over energy, so counts and shares are approximate.", "A shell's centre is the mean energy of the middle 80% of its filled states, over all its element's atoms, and its marks are the means around their 10% and 90% points. Its count includes its share of the bonds, so a formally empty shell has one too.", "What a shell has below the lowest energy that is counted, as in the 2s bands of N, O and F, is left out, so its count can be short.", "Energies are from the valence-band top, and states are counted down to −12 eV. A shell may have gaps between its marks, so its centre is a mean and needn't be a level. Weight in a distant band can pull a mark far out, and the centre too.", "The shares of the highest filled and the lowest empty state are means over any states that are degenerate with them. Those within 0.3 eV can differ, since a flatter band nearby can outweigh that state.", "The rest of the states lies in shells that aren't named, such as most elements' outer s, or in no orbital, as between the atoms. Most metals' empty p shells aren't projected on, so their neighbours' counts and shares take in part of that weight.", "These states are calculated without spin–orbit coupling, which would split Hf 5d.", "The remaining notes are on the crystal's structure and ground state.", "r²SCAN puts Cu's and Ag's filled d levels too high, so such a compound's gap is typically 0.8 to 1.5 eV too narrow, and can close."], "values": {"filled_shells": {"Ag 4d": {"electrons_per_atom": 9.9, "centre_eV": -1.37, "lower_mark_eV": -3.1, "upper_mark_eV": -0.3}, "Hf 5d": {"electrons_per_atom": 1.7, "centre_eV": -3.96, "lower_mark_eV": -5.2, "upper_mark_eV": -1.5}, "V 3d": {"electrons_per_atom": 2.9, "centre_eV": -4.45, "lower_mark_eV": -5.3, "upper_mark_eV": -2.6}, "O 2p": {"electrons_per_atom": 4.9, "centre_eV": -3.22, "lower_mark_eV": -5.0, "upper_mark_eV": -1.0}}, "shares_within_0.3_eV_of_the_valence_band_top_percent": {"Ag 4d": 53, "O 2p": 38, "Hf 5d": 2, "V 3d": 2, "the rest": 5}, "shares_within_0.3_eV_of_the_conduction_band_bottom_percent": {"V 3d": 66, "O 2p": 19, "Hf 5d": 10, "Ag 4d": 1, "the rest": 4}, "shares_of_the_highest_filled_state_percent": {"Ag 4d": 50, "O 2p": 44, "Hf 5d": 2, "V 3d": 1, "the rest": 4}, "shares_of_the_lowest_empty_state_percent": {"V 3d": 68, "Hf 5d": 17, "O 2p": 12, "Ag 4d": 1, "the rest": 3}}, "structure": {"cell": {"a": 7.378, "b": 8.883, "c": 7.685, "beta": 115.1}, "sites": [["Ag", "4e", 0, 0.3214, 0.25], ["Hf", "4a", 0, 0, 0], ["V", "4e", 0, 0.6659, 0.25], ["O", "4e", 0, 0.0713, 0.25], ["O", "8f", 0.0748, 0.2202, 0.6141], ["O", "8f", 0.1947, 0.4461, 0.8965]], "relaxed_in": "r²SCAN", "starting_structure": "a calculated one from the Alexandria database"}, "ground_state": {"method": "r²SCAN", "program": "our DFT code", "energy_above_hull_meV_per_atom": 33, "magnetic_order": "none"}, "run_times": {"this_property": ["Our DFT code, r²SCAN single point with density of states (16 atoms, 100 k-points, 968-point k-mesh for the density of states): 37 s on 16 vCPUs (AMD EPYC)."]}}